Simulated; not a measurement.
{"formula": "In2Se2S", "space_group": "I4_1md", "property": "lattice thermal conductivity", "of": {"temperature_K": 600}, "method": {"name": "the phonons' Boltzmann equation by relaxation times, with three-phonon and isotope scattering, and wave-like tunnelling between branches, on forces from r²SCAN+rVV10", "program": "The DFT code and phono3py 4.13, with our own scripts for the force constants", "known_error": "In our tests near 300 K, some in PBEsol, crystals that were too anharmonic for this method or had imaginary modes came out at 0.3 to 4 times the measured value."}, "notes": ["The crystal is taken as perfectly ordered, and any mixing of its elements on one kind of site, as in a solid solution, would usually lower the conductivity, and greatly if their masses differ widely.", "Wavevectors q are in the reciprocal axes of the conventional cell.", "The remaining notes are on the crystal's structure and ground state.", "The gap in r²SCAN+rVV10 is typically 20 to 30% too narrow, by our tests."], "caution": "Some of these results are doubtful; see the notes after them.", "values": {"conductivity_W_per_m_K": null}, "structure": {"cell": {"a": 7.421, "c": 11.952}, "sites": [["In", "8b", 0, 0.2388, 0], ["Se", "8b", 0, 0.24, 0.2171], ["S", "4a", 0, 0, 0.6297]], "relaxed_in": "r²SCAN+rVV10", "starting_structure": "a calculated one from the Alexandria database"}, "ground_state": {"method": "r²SCAN+rVV10", "program": "dft", "energy_above_hull_meV_per_atom": 86, "magnetic_order": "none"}, "notes_on_the_results": {"notes": ["The conductivity isn't settled, since the fitted force constants give imaginary phonons, among them one of 3i cm⁻¹ at q = (2/9, 0, 0) (in the Brillouin zone of I4_1md), moving the atoms mostly perpendicular to c, with 52% of its kinetic energy on In, 37% on Se and 11% on S, which may be the fit's error or a real instability.", "With the imaginary modes simply left out, phono3py gives 0.96 W/(m K) at 600 K, as a mean over directions, with principal values from 0.81 to 1.0. That is by relaxation times and tunnelling, and without four-phonon scattering. It may be far off, and counts as no value. In our test in DFT, five real crystals with modes of up to 110i cm⁻¹ came out at 0.3 to 1.9 times their measured conductivities.", "In its harmonic spectrum, by frozen waves, a mode at Γ or on the zone's boundary is too soft, beside the calculation's noise, to be sure of its frequency or that it's real."]}, "run_times": {"this_property": ["Drawing of randomly displaced supercells: 1 s on 4 vCPUs (AMD EPYC).", "r²SCAN+rVV10 single point, 122 runs: from 7 s (30 atoms, 6 k-points) to 39 s (50 atoms, 12 k-points) on 16 vCPUs, summing to 33 min.", "r²SCAN+rVV10 single point, 10 runs (30 atoms, 4 k-points): 19 to 25 s each on 4 vCPUs (AMD EPYC), summing to 3.5 min.", "r²SCAN DFPT permittivity and Born charges with their ground state (10 atoms, 75 k-points, further k-points of its own for the field's response): 24 s on 16 vCPUs (AMD EPYC).", "phono3py, harmonic phonons, after a fit of force constants to given forces (10 atoms, 810 q-points): 33 s on 16 vCPUs (Intel Xeon).", "phono3py, phonon Boltzmann transport by relaxation times with three-phonon scattering, after a fit of force constants to given forces (10 atoms, 810 q-points): 69 s on 16 vCPUs (Intel Xeon).", "Together these used 9.7 vCPU-hours."]}}